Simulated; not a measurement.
{"title": "Diffusion of Cd through Nb, by vacancies", "series": ["Cd in elemental metals, on the host's site", "Guests in Nb, on the host's site"], "method": "Plane-wave PAW DFT in our DFT code, in a neutral periodic cell of the ideal crystal, of fixed size, at 0 K, with no zero-point energy or spin–orbit coupling. The learned potential PET-OMat-S 1.0 proposed starting structures, and gives none of the values. r²SCAN relaxed them with quicker settings: a 2×2×2 k-mesh, a smearing of 0.2 eV, coarser grids, larger cores for a host's late metals, and plane waves that fade out around 390 eV. r²SCAN's energies are single points at those structures, on a 5×5×5 mesh (interpolated from a coarser one) with that cutoff at 390 eV and a search for lower electronic and magnetic states, and are extrapolated from a smearing of 0.1 eV to none. PBEsol, RPBE and optB86b-vdW gave single points on the coarse mesh, with spin only where r²SCAN has moments and with those structures stretched to each one's own lattice, and take r²SCAN's correction for the mesh.", "search": "The potential found 3 forms and tried 20 paths between them. r²SCAN then made 4 relaxations, screened the saddles that could matter by single points, and made 3 climbing-image elastic bands, from bent starts. No saddle's vibrations were calculated. The search allows one vacancy, within 5.2 Å of the guest, and at most one host atom on a wrong site, so it leaves out clusters of vacancies. This is diffusion through the perfect lattice, while in a real film grain boundaries are often much faster.", "definitions": "The migration barrier is the highest saddle of the lowest path found on which the guest can travel without end, over the defect's lowest form. The pair has to travel as a whole, so the vacancy must also get round the guest, or leave it and come back. A binding energy is positive where the two attract. The activation energies are the highest saddle over the lone guest on its site, with and without the cost of making the vacancy, and hold at low temperature while few guests are paired. But where a vacancy costs less than the binding energy, most guests on these sites are paired in equilibrium, so the one with equilibrium vacancies counts from the pair, and equals the migration barrier. Clusters aren't allowed for. A guest that prefers another sort of site has to pay that difference too. A removed host atom joins the host. A relaxation volume is by how much the defect would swell a free crystal, and directions are on the conventional cell's three axes.", "known_errors": "Against measurements, the main method's activation energies were 7% off on average (0.23 eV, and at worst 32% too low, for Pt in Pt) for self-diffusion in 9 metals, and 6% off on average (0.22 eV, and at worst 17% too high, for Al in Zr) for 14 solutes in Ni, W, Ti and Zr. Differences between guests in one host were off by 0.28 eV, which is 74% of their mean size, and 10 of the 11 over 0.3 eV had the right sign. That misses our mark for the differences. The barrier wasn't checked apart from the other terms. In tests, a final mesh 1.6 times as dense moved 9 barriers by 0.01 eV on average (0.4% of their size, and 0.03 eV at most), and 21 vacancies' formation energies by 0.03 eV on average (1.4% of their size, and 0.13 eV at most). Cells of twice the size moved 14 barriers by 0.09 eV on average (3.0% of their size, and 0.39 eV at most), and 12 vacancies' formation energies by 0.07 eV on average (2.3% of their size, and 0.29 eV at most). VASP in our DFT code's place moved 7 barriers by 0.01 eV on average (0.3% of their size, and 0.02 eV at most), and 4 vacancies' formation energies by 0.01 eV on average (0.3% of their size, and 0.02 eV at most). The search can miss a lower path or form. Of 53 routes that a test searched again, twice as hard and with other potentials, 4 ended with a saddle or a resting form over 0.1 eV lower, and 2 with one that much higher, by up to 23% of the barrier. Binding energies are less sure in proportion. The denser mesh moved 7 of them by 0.03 eV on average (9% of their size, and 0.06 eV at most), and the larger cells moved 10 by 0.04 eV (10%, and 0.14 eV at most).", "host": {"name": "Nb", "structure": "body-centred cubic", "space_group": "Im-3m (229)", "r²SCAN lattice constants, Å": [3.304, 3.304, 3.304], "r²SCAN bulk modulus, GPa": 175, "supercell": "108 sites, at least 14.02 Å from their images"}, "values": {"migration barrier, eV": {"r²SCAN": 0.67, "PBEsol": 0.7, "RPBE": 0.65, "optB86b-vdW": 0.68}, "vacancy's formation energy, eV": {"r²SCAN": 2.79, "PBEsol": 2.86, "RPBE": 2.61, "optB86b-vdW": 2.8}, "activation energy with equilibrium vacancies, eV": {"r²SCAN": 3.27, "PBEsol": 3.32, "RPBE": 3.04, "optB86b-vdW": 3.25}, "binding energy of the lowest pair, eV": {"r²SCAN": 0.19, "PBEsol": 0.24, "RPBE": 0.23, "optB86b-vdW": 0.24}, "activation energy at a fixed concentration of vacancies, eV": {"r²SCAN": 0.49, "PBEsol": 0.46, "RPBE": 0.42, "optB86b-vdW": 0.45}, "r²SCAN binding energy of a pair 4.67 Å apart, partly with the quicker settings, eV": -0.04, "the path's highest hop that moves the guest": {"in which": "the guest moves 2.65 Å", "its top over the lowest pair, eV": {"r²SCAN": 0.66, "PBEsol": 0.66, "RPBE": 0.57, "optB86b-vdW": 0.62}}, "directions": "That barrier is for travel in all three dimensions.", "agreement": "r²SCAN, PBEsol, RPBE and optB86b-vdW put the migration barrier from 0.65 to 0.70 eV, a spread of 7% of r²SCAN's value."}, "rates": {"about": "Each is log₁₀ of a rate in s⁻¹, as ν exp(−E/kT) with that functional's energy. ν is 2.3 THz, the frequency in a sine-shaped well of the limiting hop's r²SCAN height, length and mass. That leaves out the entropy and the number of equivalent hops, which can add two or more decades, and an error of 0.1 eV is 0.75 decades at 400 °C.", "one pair's passages over the highest saddle": {"100 °C": {"r²SCAN": 3.3, "PBEsol": 2.9, "RPBE": 3.6, "optB86b-vdW": 3.2}, "400 °C": {"r²SCAN": 7.3, "PBEsol": 7.1, "RPBE": 7.5, "optB86b-vdW": 7.3}, "800 °C": {"r²SCAN": 9.2, "PBEsol": 9.1, "RPBE": 9.3, "optB86b-vdW": 9.2}}, "one guest atom's, with equilibrium vacancies": {"100 °C": {"r²SCAN": -31.8, "PBEsol": -32.4, "RPBE": -28.6, "optB86b-vdW": -31.5}, "400 °C": {"r²SCAN": -12.1, "PBEsol": -12.5, "RPBE": -10.4, "optB86b-vdW": -12.0}, "800 °C": {"r²SCAN": -3.0, "PBEsol": -3.2, "RPBE": -1.9, "optB86b-vdW": -2.9}}}, "the lowest form, in r²SCAN": {"form": "The guest is on a site of Nb, 0.06 Å from its centre. Empty site: Nb (3.4 Å from the guest).", "guest's nearest atoms' distances, Å": {"Nb": [2.92, 2.93, 2.93, 2.93, 2.94, 2.94, 2.94, 2.95, 3.24, 3.25, 3.25, 3.25, 3.25]}, "guest's Bader charge, e": -0.9, "guest's Bader volume, Å³": 21.4, "guest's moment, μB": 0.0, "relaxation volume, Å³": -5.9, "atoms around the guest (x y z from it, Å)": "Nb -1.65 -1.71 1.71; Nb -1.64 -1.71 -1.71; Nb -1.65 1.71 1.71; Nb -1.65 1.71 -1.71; Nb 1.83 1.63 -1.63; Nb 1.84 1.63 1.62; Nb 1.84 -1.62 -1.63; Nb 1.85 -1.62 1.62; Nb -3.24 0.00 0.00; Nb 0.08 -3.25 0.00; Nb 0.08 0.00 3.25; Nb 0.07 3.25 0.00; Nb 0.07 0.00 -3.25"}, "the highest saddle, in r²SCAN": {"on a hop in which": "an atom of Nb moves 2.66 Å", "that atom's nearest atoms' distances, Å": {"Nb": [2.79, 2.79, 2.8, 2.82, 2.83, 2.85, 3.44, 3.45, 3.47, 3.58, 3.59], "Cd": [3.47]}, "guest's nearest atoms' distances, Å": {"Nb": [2.9, 2.93, 2.93, 2.97, 2.97, 2.98, 3.05, 3.15, 3.19, 3.19, 3.38, 3.41, 3.42, 3.47]}, "guest's Bader charge, e": -0.7, "guest's Bader volume, Å³": 21.3, "guest's moment, μB": 0.0, "relaxation volume, Å³": -6.1, "atoms around the guest (x y z from it, Å)": "Nb 1.57 1.58 1.87; Nb 1.62 -1.84 -1.62; Nb -1.84 1.61 -1.62; Nb -1.81 1.56 1.76; Nb 1.56 -1.81 1.76; Nb -1.76 -1.76 -1.64; Nb -1.80 -1.79 1.69; Nb -0.02 -0.03 -3.15; Nb 3.19 -0.19 0.08; Nb -0.20 3.19 0.07; Nb -0.12 -0.11 3.37; Nb -0.13 -3.41 0.03; Nb -3.42 -0.12 0.03; Nb 2.39 2.40 -0.73"}, "path": {"about": "Energies here are r²SCAN's with the quicker settings, over form A, which is the lowest with the final ones. These hops can be repeated without end, and each round advances the guest by 0.95 Å along [1 -1 1] on average.", "forms": {"A": {"energy, eV": 0.0, "form": "The guest is on a site of Nb, 0.06 Å from its centre. Empty site: Nb (3.4 Å from the guest)."}, "B": {"energy, eV": -0.04, "form": "The guest is on a site of Nb, 0.1 Å from its centre. Empty site: Nb (2.8 Å from the guest)."}, "C": {"energy, eV": 0.23, "form": "The guest is on a site of Nb, 0.03 Å from its centre. Empty site: Nb (4.6 Å from the guest)."}}, "hops": [{"from": "B", "to": "C", "in which": "an atom of Nb moves 2.66 Å", "top, eV": 0.69}, {"from": "C", "to": "B", "in which": "an atom of Nb moves 2.66 Å", "top, eV": 0.69}, {"from": "B", "to": "B", "in which": "the guest moves 2.65 Å", "top, eV": 0.62}]}, "run_times": ["r²SCAN relaxation of the perfect supercell, in our DFT code (108 atoms): 98 s on 16 vCPUs (AMD EPYC).", "r²SCAN single points at the full cutoff, on the fine mesh with a search for lower electronic states, and on the coarse mesh, in our DFT code, 2 runs (107 to 108 atoms): 810 to 901 s each on 16 vCPUs (AMD EPYC).", "single points in PBEsol, RPBE, optB86b-vdW, in our DFT code, 2 runs (107 to 108 atoms): 170 to 197 s each on 8 vCPUs (AMD EPYC).", "relaxations of a reference crystal or molecule in each functional, in our DFT code, 4 runs (1 to 2 atoms): 5 to 20 s each on 8 vCPUs (AMD EPYC, AMD EPYC 9755, Intel Xeon 6975P-C).", "a search for forms and paths with the learned potential PET-OMat-S 1.0, which only proposes structures (107 atoms): 140 s on 8 vCPUs (Intel Xeon).", "a stretch of the search for the lowest path, which is many r²SCAN relaxations and elastic bands, in our DFT code (107 atoms): 70 s on one H100.", "r²SCAN single points at the full cutoff, on the fine mesh with a search for lower electronic states, and on the coarse mesh, in our DFT code, 6 runs (107 to 108 atoms): 36 to 43 s each on one H100.", "single points in PBEsol, RPBE, optB86b-vdW, in our DFT code, 2 runs (107 to 108 atoms): 11 to 37 s each on one H100.", "a search for single sites' forms with the learned potential PET-OMat-S 1.0, which only proposes structures, 2 runs (107 to 108 atoms): 37 to 119 s each on 4 vCPUs (AMD EPYC, Intel Xeon).", "r²SCAN relaxations of one site, in our DFT code, 2 runs (107 to 108 atoms): 88 to 159 s each on 8 vCPUs (AMD EPYC, AMD EPYC 9755)."]}